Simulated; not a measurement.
{"material": "amorphous SiO₂/largely crystalline HfO₂ with an oxide layer of 50% Ra and 50% Zr, at 10.9×10¹⁴ cations/cm²", "family": "thinner and thicker dipole layers between amorphous silica and largely crystalline hafnia", "design": {"dopant": "Ra", "codopant": "Zr", "share": 50, "cations": 12}, "added_cations_1e14_per_cm2": {"Ra": 5.44, "Zr": 5.44}, "method": "Learned potentials made this structure. NEP89 quenched the two films, and PET-MAD relaxed them, and then, with every mass set to 25 u, melted the middle of the stack at 5000 K, held it at 3200 K for 4.5 ps, cooled it to 1400 K in 9 ps and then to 100 K, and relaxed it. r²SCAN at 500 eV (PAW, Γ point, dipole correction) then relaxed it for up to 12 steps, towards 0.12 eV/Å. Atoms tagged 0 stayed where the potentials put them, and those tagged 2 moved as one body. The undoped stacks' and crystalline oxides' values were calculated beforehand in the DFT code, with the same PAW files. A threshold shift is the vacuum step of a blank, which is the same stack with a layer of HfO₂, less this stack's. The blank's layer has as many cations as this one. What HSE06 adds to the blank is taken from a blank with eight. No cell was tested for whether bonds still join the silica to the hafnia.", "check_against_measurements": "At this dose the method failed its check. With La, Al and Y, mean shifts from the blank were 0.37 V off, where predicting no shift gives 0.29, though the three came out in the measured order. From the stack with no layer, which wasn't the check's zero, they were 0.20 V off. The measured values were interpolated or scaled from other doses, and the other elements and quantities are unchecked at this one. No measured shift was compared for Ra. No measured shift was compared for Zr.", "limits": "There is no silicon channel, gate metal or fixed charge, and the layer was put at the interface by hand. The potentials have no explicit long-range electrostatics. PET-MAD's energies favour large dipoles more than r²SCAN's do, so it probably exaggerates differences between layers. The slab's free faces can set its gap. The melt's height is fixed by an assumed volume for each oxide, which the added thickness mostly repeats.", "note": "This is one small glass. Its step scatters from glass to glass by 0.6 to 1.2 V, depending on the layer, so only the mean of many is a prediction. A state's shares are as the DFT code divides it among the atoms, and another division would give other shares.", "zero_of_the_shifts": "The blank only adds HfO₂ to HfO₂, which should shift nothing, yet its vacuum step lies 0.41 ± 0.05 V from that of the stack with no layer, for an unknown cause. So the zero of these shifts is unsure by about that much, and those from the blank were mostly more negative than the measured ones.", "threshold_shift_of_all_cells_V": {"mean": -0.946, "standard_error": 0.072, "cells": 127, "mean_from_the_stack_with_no_layer": -0.534}, "r2SCAN": {"vacuum_step_hafnia_less_silica_eV": -0.891, "slab_gap_eV": 3.532, "highest_filled_state_shares": {"Si": 0.03, "O": 0.94, "Hf": 0.0, "Zr": 0.0, "Ra": 0.03}, "lowest_empty_state_shares": {"Si": 0.03, "O": 0.52, "Hf": 0.03, "Zr": 0.2, "Ra": 0.21}, "threshold_shift_V": -1.045, "largest_force_left_eV_per_angstrom": 0.08, "dopants": {"Ra": {"effective_coordination_number": 5.28, "oxygen_bond_angstrom": 2.741, "share_of_its_oxygens_on_Si": 0.27, "share_of_its_oxygens_on_Hf": 0.5}, "Zr": {"effective_coordination_number": 5.0, "oxygen_bond_angstrom": 2.07, "share_of_its_oxygens_on_Si": 0.27, "share_of_its_oxygens_on_Hf": 0.32}}, "Si_O_Si_bridges": 44, "oxygens_on_one_Si": 8, "O_O_bonds": 0}, "structure_from_the_learned_potentials": {"cell_angstrom": [10.5, 10.5, 31.0], "elements": "Si O Si Si Si O O Si O O Si O O O O O Si O Si O O O O Si O Si Si O O O O Si O O O Si Si Si O O O Si Si Si Si O Si O O O O O O Si O O Si O O O O O O O O O Si O O Si O O Hf Hf O O O O Hf O Hf O O O O O O O Hf O O O O Hf Hf O O O Hf Hf O O Hf Hf O O O Hf O O O O O O O Hf Hf O Hf O O O O O O O O Hf O Hf O Hf Hf O O Hf O Hf O Hf O Hf Hf O O Zr Ra O O O Ra Zr O Ra O O O O Ra O Zr Zr O O Zr O Ra O O O O O Ra Zr", "tags": "000101000001100001110101011000110100001110110110101011000011010011101011212221211122111211212222122122212211221122212211112211121211211221221111111111111111111111111111111111", "positions_angstrom": [[4.517, 4.554, 6.077], [3.075, 4.313, 6.771], [4.161, 9.939, 6.094], [6.693, 8.53, 12.052], [8.043, 7.101, 6.16], [4.302, 0.422, 10.088], [4.951, 3.144, 5.421], [3.866, 0.668, 8.575], [1.1, 3.578, 8.437], [8.564, 9.489, 8.526], [5.426, 1.963, 6.438], [10.318, 9.863, 10.737], [4.194, 8.23, 10.24], [9.339, 2.092, 8.166], [1.422, 2.11, 6.33], [8.844, 5.83, 5.564], [1.598, 0.598, 6.911], [7.464, 8.513, 13.467], [4.085, 9.643, 11.03], [7.793, 8.886, 10.907], [9.036, 8.365, 6.222], [3.476, 3.905, 18.438], [6.899, 2.22, 7.003], [5.504, 4.949, 14.184], [2.257, 0.732, 8.389], [4.8, 6.795, 10.714], [9.116, 9.009, 9.963], [7.51, 6.721, 7.658], [4.508, 1.939, 7.792], [8.569, 0.456, 6.269], [1.385, 5.721, 10.022], [0.25, 6.735, 10.652], [5.689, 4.797, 7.184], [7.152, 5.3, 14.149], [2.621, 10.382, 5.875], [6.006, 6.187, 7.956], [9.541, 4.578, 6.279], [8.461, 1.982, 6.784], [3.528, 6.014, 11.376], [5.546, 6.037, 9.502], [9.868, 7.591, 9.625], [9.264, 9.726, 7.059], [2.413, 4.884, 11.017], [8.62, 4.47, 14.307], [1.624, 3.633, 6.884], [5.332, 1.842, 12.09], [0.99, 9.369, 11.788], [5.227, 0.574, 5.623], [5.986, 7.085, 11.795], [0.638, 4.596, 6.02], [1.216, 4.413, 12.138], [5.017, 7.252, 7.236], [2.566, 9.809, 11.622], [4.24, 2.959, 12.227], [9.304, 4.631, 7.913], [4.519, 5.859, 5.086], [5.155, 7.275, 5.609], [0.322, 10.137, 7.103], [5.363, 9.55, 12.101], [8.454, 6.189, 16.868], [6.736, 7.377, 5.225], [5.424, 2.429, 20.244], [4.384, 8.617, 5.188], [4.37, 9.854, 7.734], [9.66, 5.827, 11.462], [9.844, 3.435, 10.409], [10.09, 4.301, 11.744], [8.979, 3.137, 5.762], [3.249, 2.523, 13.466], [10.008, 3.449, 8.798], [3.307, 3.531, 10.936], [0.989, 7.733, 11.693], [3.678, 2.934, 24.393], [1.907, 6.682, 21.819], [8.921, 1.524, 23.908], [3.68, 1.562, 25.868], [1.931, 4.052, 24.091], [4.827, 7.42, 20.032], [0.179, 2.938, 24.389], [7.199, 2.728, 22.213], [5.508, 1.131, 21.872], [7.442, 10.411, 17.567], [5.426, 1.524, 23.907], [3.676, 6.822, 25.839], [4.479, 5.985, 17.217], [0.255, 7.944, 22.244], [9.227, 4.16, 19.556], [1.933, 9.309, 24.079], [5.523, 6.478, 21.735], [8.059, 1.696, 19.988], [7.178, 4.383, 25.912], [9.906, 1.943, 17.568], [3.675, 4.38, 25.914], [0.181, 8.192, 24.36], [5.426, 5.53, 25.477], [8.927, 4.049, 24.097], [2.228, 7.874, 20.189], [3.684, 9.618, 25.898], [8.931, 0.268, 25.485], [6.469, 1.136, 18.695], [5.426, 4.05, 24.102], [0.18, 4.382, 25.906], [7.181, 8.189, 24.364], [3.745, 3.87, 20.608], [0.178, 6.822, 25.831], [5.424, 6.777, 23.886], [3.675, 2.619, 22.221], [8.933, 6.896, 21.763], [5.436, 9.307, 24.082], [1.93, 6.782, 23.881], [9.023, 7.594, 19.96], [0.073, 2.734, 22.166], [7.176, 1.564, 25.869], [0.182, 9.62, 25.898], [0.18, 1.563, 25.859], [8.778, 1.148, 21.848], [3.682, 8.19, 24.361], [7.176, 6.822, 25.84], [7.204, 3.737, 20.396], [3.71, 7.935, 22.265], [5.496, 4.891, 19.95], [1.931, 2.642, 20.295], [8.922, 6.779, 23.882], [7.185, 9.619, 25.903], [6.305, 8.04, 15.927], [3.795, 5.376, 21.965], [0.066, 0.278, 21.482], [1.93, 5.53, 25.47], [7.095, 7.806, 22.216], [7.176, 2.936, 24.395], [2.379, 0.044, 20.005], [9.124, 3.651, 17.496], [8.928, 5.53, 25.472], [5.41, 10.321, 19.861], [0.322, 4.494, 16.781], [5.433, 0.268, 25.486], [1.934, 1.526, 23.906], [0.394, 4.001, 20.649], [8.931, 9.307, 24.08], [1.934, 0.268, 25.484], [7.092, 3.422, 18.205], [1.918, 1.173, 21.738], [3.796, 9.186, 20.603], [5.104, 1.888, 17.358], [1.7, 7.05, 15.391], [4.341, 7.684, 15.91], [0.128, 9.36, 19.223], [8.466, 3.392, 15.484], [0.597, 9.774, 13.3], [9.64, 8.255, 15.598], [2.194, 4.442, 14.719], [1.434, 9.009, 14.966], [5.239, 3.926, 15.437], [6.956, 7.912, 18.554], [2.062, 5.236, 20.202], [3.766, 0.082, 22.084], [3.439, 9.244, 14.914], [7.172, 0.065, 22.042], [5.096, 0.88, 14.394], [9.23, 3.7, 12.986], [7.976, 7.297, 15.035], [3.026, 6.612, 18.659], [4.613, 6.262, 14.455], [9.558, 5.771, 14.52], [5.212, 3.996, 17.518], [0.089, 5.509, 21.832], [9.043, 0.554, 15.597], [3.522, 8.321, 17.68], [7.435, 5.42, 21.481], [5.048, 4.321, 12.791], [1.128, 6.871, 18.077], [0.93, 10.253, 16.325], [2.42, 1.442, 17.792], [10.493, 6.459, 16.547]]}, "structure_after_r2SCAN": {"cell_angstrom": [10.5, 10.5, 31.0], "elements": "Si O Si Si Si O O Si O O Si O O O O O Si O Si O O O O Si O Si Si O O O O Si O O O Si Si Si O O O Si Si Si Si O Si O O O O O O Si O O Si O O O O O O O O O Si O O Si O O Hf Hf O O O O Hf O Hf O O O O O O O Hf O O O O Hf Hf O O O Hf Hf O O Hf Hf O O O Hf O O O O O O O Hf Hf O Hf O O O O O O O O Hf O Hf O Hf Hf O O Hf O Hf O Hf O Hf Hf O O Zr Ra O O O Ra Zr O Ra O O O O Ra O Zr Zr O O Zr O Ra O O O O O Ra Zr", "tags": "000101000001100001110101011000110100001110110110101011000011010011101011212221211122111211212222122122212211221122212211112211121211211221221111111111111111111111111111111111", "positions_angstrom": [[4.517, 4.554, 6.077], [3.075, 4.313, 6.771], [4.161, 9.939, 6.094], [6.755, 8.58, 12.054], [8.043, 7.101, 6.16], [4.35, 0.448, 10.068], [4.951, 3.144, 5.421], [3.866, 0.668, 8.575], [1.1, 3.578, 8.437], [8.564, 9.489, 8.526], [5.426, 1.963, 6.438], [10.375, 9.913, 10.706], [4.243, 8.275, 10.265], [9.339, 2.092, 8.166], [1.422, 2.11, 6.33], [8.844, 5.83, 5.564], [1.598, 0.598, 6.911], [7.539, 8.605, 13.451], [4.154, 9.696, 11.058], [7.864, 8.905, 10.898], [9.036, 8.365, 6.222], [3.437, 4.369, 18.538], [6.899, 2.22, 7.003], [5.539, 5.092, 14.211], [2.257, 0.732, 8.389], [4.842, 6.839, 10.738], [9.179, 9.036, 9.956], [7.51, 6.721, 7.658], [4.508, 1.939, 7.792], [8.569, 0.456, 6.269], [1.472, 5.766, 10.003], [0.339, 6.797, 10.609], [5.689, 4.797, 7.184], [7.189, 5.477, 14.167], [2.621, 10.382, 5.875], [6.006, 6.187, 7.956], [9.541, 4.578, 6.279], [8.461, 1.982, 6.784], [3.574, 6.059, 11.409], [5.538, 6.059, 9.496], [9.978, 7.656, 9.561], [9.264, 9.726, 7.059], [2.458, 4.926, 11.043], [8.666, 4.665, 14.317], [1.624, 3.633, 6.884], [5.273, 1.846, 12.192], [1.047, 9.432, 11.779], [5.227, 0.574, 5.623], [6.062, 7.127, 11.777], [0.638, 4.596, 6.02], [1.225, 4.486, 12.13], [5.017, 7.252, 7.236], [2.62, 9.867, 11.605], [4.248, 3.021, 12.345], [9.304, 4.631, 7.913], [4.519, 5.859, 5.086], [5.155, 7.275, 5.609], [0.322, 10.137, 7.103], [5.442, 9.606, 12.097], [8.499, 6.406, 16.909], [6.736, 7.377, 5.225], [5.399, 2.84, 20.306], [4.384, 8.617, 5.188], [4.37, 9.854, 7.734], [9.711, 5.91, 11.386], [9.852, 3.479, 10.409], [10.106, 4.39, 11.727], [8.979, 3.137, 5.762], [3.246, 2.695, 13.59], [10.008, 3.449, 8.798], [3.346, 3.573, 11.008], [1.049, 7.793, 11.671], [3.663, 3.36, 24.435], [1.877, 7.143, 21.846], [8.906, 1.949, 23.95], [3.665, 1.987, 25.91], [1.916, 4.478, 24.133], [4.796, 7.806, 20.075], [0.164, 3.363, 24.43], [7.196, 3.161, 22.261], [5.516, 1.529, 21.914], [7.318, 10.821, 17.492], [5.412, 1.949, 23.949], [3.661, 7.247, 25.88], [4.482, 6.262, 17.215], [0.243, 8.385, 22.275], [9.225, 4.484, 19.594], [1.918, 9.734, 24.121], [5.532, 6.876, 21.754], [7.981, 2.052, 20.058], [7.164, 4.808, 25.954], [9.885, 2.205, 17.65], [3.66, 4.805, 25.955], [0.167, 8.617, 24.401], [5.412, 5.956, 25.519], [8.912, 4.474, 24.138], [2.239, 8.291, 20.196], [3.669, 10.043, 25.939], [8.916, 0.693, 25.527], [6.425, 1.509, 18.713], [5.411, 4.475, 24.143], [0.166, 4.808, 25.948], [7.166, 8.614, 24.406], [3.735, 4.283, 20.672], [0.163, 7.247, 25.873], [5.409, 7.202, 23.927], [3.66, 3.025, 22.277], [8.906, 7.338, 21.776], [5.421, 9.732, 24.124], [1.916, 7.207, 23.923], [8.964, 8.033, 19.99], [0.021, 3.177, 22.227], [7.161, 1.989, 25.911], [0.168, 10.045, 25.939], [0.166, 1.988, 25.9], [8.778, 1.574, 21.896], [3.668, 8.615, 24.403], [7.161, 7.248, 25.882], [7.196, 4.124, 20.428], [3.672, 8.366, 22.305], [5.506, 5.288, 19.991], [1.903, 3.075, 20.369], [8.908, 7.204, 23.924], [7.17, 10.044, 25.945], [6.314, 8.219, 15.885], [3.826, 5.783, 22.029], [0.063, 0.72, 21.506], [1.915, 5.956, 25.512], [7.067, 8.219, 22.258], [7.161, 3.361, 24.436], [2.392, 0.475, 20.036], [9.127, 3.92, 17.538], [8.913, 5.955, 25.514], [5.45, 10.698, 19.955], [0.377, 4.745, 16.897], [5.419, 0.693, 25.528], [1.919, 1.951, 23.948], [0.368, 4.436, 20.721], [8.916, 9.732, 24.122], [1.919, 0.693, 25.525], [7.071, 3.731, 18.234], [1.923, 1.573, 21.755], [3.79, 9.611, 20.635], [4.956, 2.241, 17.487], [1.783, 7.28, 15.499], [4.339, 7.858, 15.853], [0.143, 9.744, 19.198], [8.544, 3.598, 15.511], [0.631, 9.888, 13.268], [9.688, 8.476, 15.628], [2.21, 4.729, 14.695], [1.475, 9.234, 14.997], [5.292, 4.144, 15.512], [6.871, 8.294, 18.55], [2.052, 5.663, 20.31], [3.768, 0.49, 22.136], [3.467, 9.413, 14.839], [7.186, 0.497, 22.19], [5.136, 1.01, 14.591], [9.221, 3.864, 12.984], [8.031, 7.475, 15.089], [3.066, 6.983, 18.702], [4.617, 6.401, 14.406], [9.623, 5.948, 14.547], [5.178, 4.31, 17.584], [0.046, 5.955, 21.87], [9.096, 0.799, 15.546], [3.619, 8.605, 17.642], [7.449, 5.838, 21.489], [5.135, 4.366, 12.844], [1.139, 7.235, 18.139], [1.037, 10.553, 16.3], [2.205, 1.995, 17.851], [10.549, 6.71, 16.629]]}, "run_times": ["melt and quench of 2 cells with the learned potential PET-MAD, 64 runs (174 atoms): 2,303 to 6,166 s each on 4 vCPUs (AMD EPYC, Intel Xeon).", "r²SCAN relaxation, 127 runs (174 atoms): 258 to 2,136 s each on 16 vCPUs (AMD EPYC, Intel Xeon).", "HSE06 single point, 4 runs (174 atoms): 678 to 1,135 s each on 16 vCPUs (AMD EPYC)."]}